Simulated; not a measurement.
{"title": "Diffusion of Cd through TiSi₂, by Si vacancies", "series": ["Cd in silicides, on a non-metal's site", "Guests in TiSi₂, on the Si site"], "method": "Plane-wave PAW DFT in our DFT code, in a neutral periodic cell of the ideal crystal, of fixed size, at 0 K, with no zero-point energy or spin–orbit coupling. The learned potential PET-OMat-S 1.0 proposed starting structures, and gives none of the values. r²SCAN relaxed them with quicker settings: a 2×2×2 k-mesh, a smearing of 0.2 eV, coarser grids, larger cores for a host's late metals, and plane waves that fade out around 390 eV. r²SCAN's energies are single points at those structures, on a 6×6×5 mesh (interpolated from a coarser one) with that cutoff at 390 eV and a search for lower electronic and magnetic states, and are extrapolated from a smearing of 0.1 eV to none. PBEsol, RPBE and optB86b-vdW gave single points on the coarse mesh, with spin only where r²SCAN has moments and with those structures stretched to each one's own lattice, and take r²SCAN's correction for the mesh.", "search": "The potential found 27 forms and tried 80 paths between them. r²SCAN then made 20 relaxations, screened the saddles that could matter by single points, and made 16 climbing-image elastic bands, from bent starts. No saddle's vibrations were calculated. The search allows one vacancy, within 5.5 Å of the guest, and at most one host atom on a wrong site, so it leaves out clusters of vacancies. This is diffusion through the perfect lattice, while in a real film grain boundaries are often much faster.", "definitions": "The migration barrier is the highest saddle of the lowest path found on which the guest can travel without end, over the defect's lowest form. The pair has to travel as a whole, so the vacancy must also get round the guest, or leave it and come back. A binding energy is positive where the two attract. The activation energies are the highest saddle over the lone guest on its site, with and without the cost of making the vacancy, and hold at low temperature while few guests are paired. But where a vacancy costs less than the binding energy, most guests on these sites are paired in equilibrium, so the one with equilibrium vacancies counts from the pair, and equals the migration barrier. Clusters aren't allowed for. A guest that prefers another sort of site has to pay that difference too. A removed host atom goes to a reservoir at either of two limits. Each is where the host meets that pure element (hexagonal close-packed Ti; diamond-cubic Si) or, if that comes first, where the other element's vacancies cost nothing. Each method has its own limits, which are named as in r²SCAN. These are outer bounds, which ignore antisites, the host's other compounds and any that the guest would form. A relaxation volume is by how much the defect would swell the crystal at a fixed shape (which the bulk modulus also assumes), and directions are on the conventional cell's three axes.", "known_errors": "Against measurements, the main method's activation energies with equilibrium vacancies, taken at a pure element's chemical potential or midway between the two and not at these records' narrower limits, were 51% off on average (2.25 eV, and at worst 101% too high, for Mo in MoSi₂) for 10 cases in TiC, ZrC, NbC, NiAl, MoSi₂, TiSi₂, CoSi₂ and TiN, and 9 were too high. That misses our mark for the values. The other functionals erred alike. The cell's size and the search's limits explain a part. The rest, which wasn't tested, is probably that real samples are off stoichiometry, and diffuse by clusters of defects or along boundaries. So diffusion in a real film may be many decades faster. The barrier wasn't checked apart from the other terms. In tests, a final mesh 1.6 times as dense moved 9 barriers by 0.01 eV on average (0.4% of their size, and 0.03 eV at most), and 21 vacancies' formation energies by 0.03 eV on average (1.4% of their size, and 0.13 eV at most). Cells of twice the size moved 14 barriers by 0.09 eV on average (3.0% of their size, and 0.39 eV at most), and 12 vacancies' formation energies by 0.07 eV on average (2.3% of their size, and 0.29 eV at most). VASP in our DFT code's place moved 7 barriers by 0.01 eV on average (0.3% of their size, and 0.02 eV at most), and 4 vacancies' formation energies by 0.01 eV on average (0.3% of their size, and 0.02 eV at most). The search can miss a lower path or form. Of 53 routes that a test searched again, twice as hard and with other potentials, 4 ended with a saddle or a resting form over 0.1 eV lower, and 2 with one that much higher, by up to 23% of the barrier. Binding energies are less sure in proportion. The denser mesh moved 7 of them by 0.03 eV on average (9% of their size, and 0.06 eV at most), and the larger cells moved 10 by 0.04 eV (10%, and 0.14 eV at most).", "host": {"name": "TiSi₂", "structure": "the C54 phase", "space_group": "Fddd (70)", "r²SCAN lattice constants, Å": [4.779, 8.227, 8.523], "r²SCAN bulk modulus, GPa": 151, "supercell": "96 sites, at least 11.85 Å from their images", "formation energy, eV per atom": {"r²SCAN": -0.53, "PBEsol": -0.67, "RPBE": -0.52, "optB86b-vdW": -0.55}, "r²SCAN mean Bader charges, e": {"Ti": 1.25, "Si": -0.62}, "r²SCAN chemical potentials, in eV from the pure elements'": {"Ti-rich": {"Ti": 0.0, "Si": -0.79}, "Si-rich": {"Ti": -1.59, "Si": 0.0}}}, "values": {"migration barrier, eV": {"r²SCAN": 0.99, "PBEsol": 1.09, "RPBE": 1.0, "optB86b-vdW": 0.93}, "vacancy's formation energy, eV": {"against pure Si": {"r²SCAN": 2.46, "PBEsol": 2.91, "RPBE": 2.34, "optB86b-vdW": 2.54}, "Ti-rich": {"r²SCAN": 1.67, "PBEsol": 1.91, "RPBE": 1.56, "optB86b-vdW": 1.72}, "Si-rich": {"r²SCAN": 2.46, "PBEsol": 2.91, "RPBE": 2.34, "optB86b-vdW": 2.54}}, "activation energy with equilibrium vacancies, eV": {"Ti-rich": {"r²SCAN": 2.09, "PBEsol": 2.44, "RPBE": 2.02, "optB86b-vdW": 2.11}, "Si-rich": {"r²SCAN": 2.88, "PBEsol": 3.45, "RPBE": 2.79, "optB86b-vdW": 2.94}}, "binding energy of the lowest pair, eV": {"r²SCAN": 0.58, "PBEsol": 0.55, "RPBE": 0.54, "optB86b-vdW": 0.53}, "activation energy at a fixed concentration of vacancies, eV": {"r²SCAN": 0.42, "PBEsol": 0.54, "RPBE": 0.45, "optB86b-vdW": 0.4}, "r²SCAN binding energy of a pair 5.32 Å apart, partly with the quicker settings, eV": 0.01, "the path's highest hop that moves the guest": {"in which": "the guest moves 2.46 Å", "its top over the lowest pair, eV": {"r²SCAN": 0.97, "PBEsol": 0.95, "RPBE": 0.91, "optB86b-vdW": 0.88}}, "directions": "That barrier is for travel within the (0 0 1) plane or any equivalent. A vacancy that goes further than 5.5 Å from the guest wasn't tried, and might open more directions at that barrier.", "migration barrier in all three dimensions (an upper bound), eV": {"r²SCAN": 1.26, "PBEsol": 1.25, "RPBE": 1.17, "optB86b-vdW": 1.17}, "agreement": "r²SCAN, PBEsol, RPBE and optB86b-vdW put the migration barrier from 0.93 to 1.09 eV, a spread of 16% of r²SCAN's value."}, "rates": {"about": "Each is log₁₀ of a rate in s⁻¹, as ν exp(−E/kT) with that functional's energy. ν is 3.2 THz, the frequency in a sine-shaped well of the limiting hop's r²SCAN height, length and mass. That leaves out the entropy and the number of equivalent hops, which can add two or more decades, and an error of 0.1 eV is 0.75 decades at 400 °C.", "one pair's passages over the highest saddle": {"100 °C": {"r²SCAN": -0.9, "PBEsol": -2.2, "RPBE": -1.0, "optB86b-vdW": -0.0}, "400 °C": {"r²SCAN": 5.1, "PBEsol": 4.4, "RPBE": 5.0, "optB86b-vdW": 5.6}, "800 °C": {"r²SCAN": 7.8, "PBEsol": 7.4, "RPBE": 7.8, "optB86b-vdW": 8.1}}}, "the lowest form, in r²SCAN": {"form": "The guest is on a site of Si, 0.26 Å from its centre. Empty site: Si (2.3 Å from the guest).", "guest's nearest atoms' distances, Å": {"Ti": [2.65, 2.75, 2.77, 2.86, 2.9], "Si": [2.71, 2.72, 2.81, 2.92, 2.92, 3.02, 3.25, 3.39]}, "guest's Bader charge, e": -0.16, "guest's Bader volume, Å³": 18.1, "guest's moment, μB": 0.0, "relaxation volume, Å³": 8.8, "atoms around the guest (x y z from it, Å)": "Ti -1.43 -0.89 -2.04; Si -0.08 2.69 0.26; Si 2.27 -1.47 0.22; Ti 2.39 1.34 0.29; Ti 1.11 -0.79 2.42; Si -1.33 0.56 2.41; Ti -2.54 1.29 0.24; Ti -0.12 -2.89 0.21; Si -2.50 -1.50 0.21; Si -1.23 1.89 -1.86; Si 1.06 -2.08 -1.92; Si 1.07 1.96 2.37; Si -1.29 -2.09 2.33"}, "the highest saddle, in r²SCAN": {"on a hop in which": "an atom of Si moves 2.68 Å", "that atom's nearest atoms' distances, Å": {"Si": [2.31, 2.38], "Ti": [2.49, 2.5, 2.52, 2.73]}, "guest's nearest atoms' distances, Å": {"Si": [2.63, 2.64, 2.73, 2.79, 2.82, 3.14, 3.16, 3.17, 3.18], "Ti": [2.66, 2.67, 2.76, 2.79, 2.87]}, "guest's Bader charge, e": -0.22, "guest's Bader volume, Å³": 16.4, "guest's moment, μB": 0.0, "relaxation volume, Å³": 13.7, "atoms around the guest (x y z from it, Å)": "Si -1.24 0.67 2.22; Si 1.26 0.65 -2.23; Ti -1.21 -0.72 -2.25; Ti 1.27 -0.74 2.23; Si -2.34 -1.41 -0.03; Ti 2.42 1.32 -0.02; Ti -2.40 1.42 0.00; Si 2.39 -1.45 0.01; Si 0.10 2.82 0.02; Ti 0.01 -2.87 -0.01; Si -1.15 -2.01 2.11; Si -1.13 2.05 -2.12; Si 1.19 -2.04 -2.12; Si 1.21 2.05 2.10"}, "path": {"about": "Energies here are r²SCAN's with the quicker settings, over form A, which is the lowest with the final ones. These hops can be repeated without end, and each round advances the guest by 2.39 Å along [1 0 0] on average.", "forms": {"A": {"energy, eV": 0.0, "form": "The guest is on a site of Si, 0.26 Å from its centre. Empty site: Si (2.3 Å from the guest)."}, "B": {"energy, eV": 0.16, "form": "The guest lies off the sites, 1.33 Å from the nearest. Empty sites: Si (1.3 Å from the guest), Si (1.3 Å from the guest)."}, "C": {"energy, eV": 0.58, "form": "The guest is on a site of Si, 0.01 Å from its centre. Empty site: Si (4.7 Å from the guest)."}, "D": {"energy, eV": 0.56, "form": "The guest is on a site of Si, 0.02 Å from its centre. Empty site: Si (5.5 Å from the guest)."}, "E": {"energy, eV": 0.6, "form": "The guest is on a site of Si, 0.01 Å from its centre. Empty site: Si (4.8 Å from the guest)."}, "F": {"energy, eV": 0.59, "form": "The guest is on a site of Si, 0.17 Å from its centre. Empty site: Si (2.6 Å from the guest)."}}, "hops": [{"from": "B", "to": "C", "in which": "an atom of Si moves 2.61 Å and the guest moves 1.34 Å", "top, eV": 0.76}, {"from": "C", "to": "D", "in which": "an atom of Si moves 2.68 Å", "top, eV": 1.0}, {"from": "D", "to": "E", "in which": "an atom of Si moves 2.6 Å", "top, eV": 0.89}, {"from": "E", "to": "F", "in which": "an atom of Si moves 2.67 Å", "top, eV": 0.99}, {"from": "F", "to": "F", "in which": "the guest moves 2.46 Å", "top, eV": 0.99}, {"from": "F", "to": "E", "in which": "an atom of Si moves 2.67 Å", "top, eV": 0.99}, {"from": "E", "to": "D", "in which": "an atom of Si moves 2.6 Å", "top, eV": 0.89}, {"from": "D", "to": "C", "in which": "an atom of Si moves 2.68 Å", "top, eV": 1.0}, {"from": "C", "to": "B", "in which": "an atom of Si moves 2.61 Å and the guest moves 1.34 Å", "top, eV": 0.76}]}, "run_times": ["r²SCAN relaxation of the perfect supercell, in our DFT code (96 atoms): 31 s on 16 vCPUs (AMD EPYC).", "r²SCAN single points at the full cutoff, on the fine mesh with a search for lower electronic states, and on the coarse mesh, in our DFT code, 2 runs (95 to 96 atoms): 373 to 463 s each on 16 vCPUs (AMD EPYC).", "single points in PBEsol, RPBE, optB86b-vdW, in our DFT code, 2 runs (95 to 96 atoms): 45 to 50 s each on 8 vCPUs (AMD EPYC).", "relaxations of a reference crystal or molecule in each functional, in our DFT code, 8 runs (2 to 8 atoms): 5 to 85 s each on 8 vCPUs (AMD EPYC, AMD EPYC 9755, Intel Xeon 6975P-C).", "a search for forms and paths with the learned potential PET-OMat-S 1.0, which only proposes structures (95 atoms): 259 s on 8 vCPUs (Intel Xeon).", "a stretch of the search for the lowest path, which is many r²SCAN relaxations and elastic bands, in our DFT code (95 atoms): 226 s on one H100.", "r²SCAN single points at the full cutoff, on the fine mesh with a search for lower electronic states, and on the coarse mesh, in our DFT code, 8 runs (95 to 96 atoms): 22 to 28 s each on one H100.", "single points in PBEsol, RPBE, optB86b-vdW, in our DFT code, 2 runs (95 to 96 atoms): 11 to 38 s each on one H100.", "a search for single sites' forms with the learned potential PET-OMat-S 1.0, which only proposes structures, 2 runs (95 to 96 atoms): 31 to 204 s each on 4 vCPUs (AMD EPYC, Intel Xeon).", "r²SCAN relaxations of one site, in our DFT code, 2 runs (95 to 96 atoms): 49 to 213 s each on 8 vCPUs (AMD EPYC, AMD EPYC 9755)."]}